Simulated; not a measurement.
{"formula": "Cr4ZnAlC2", "space_group": "P-6m2", "property": "plasma frequency and Fermi velocity", "method": {"name": "r²SCAN", "program": "The DFT code and BoltzTraP2 26.3.1", "known_error": "In our tests on 28 metals, its plasma frequencies missed the measured ones by 13% in the median and were mostly too high, most of all in the magnets Fe and FeSn, at 1.7 and 2.6 times the measured."}, "notes": ["BoltzTraP2 interpolated the bands from 226 irreducible k-points. The sums over the Fermi surface are at 300 K, without spin–orbit coupling. The plasma frequency is Drude's, unscreened. All electrons are taken to have one mean free path λ, which isn't calculated. Correlations that make electrons heavier are left out.", "These are the figures of the magnetic order that is given, and can change much with that order.", "The remaining notes are on the crystal's structure and ground state.", "r²SCAN puts the magnetic metals Cr, Fe and Co too low in energy beside many of their compounds, so one that has been made can seem unstable, most of all where that element is among its competing phases.", "r²SCAN can give a metal moments that are too large, or that the real one lacks, and can choose the wrong order."], "caution": "The crystal's structure or ground state is in some doubt; see the notes after the results.", "structure": {"cell": {"a": 2.849, "c": 12.833}, "sites": [["Cr", "2g", 0, 0, 0.3361], ["Cr", "2h", "1/3", "2/3", 0.1653], ["Zn", "1a", 0, 0, 0], ["Al", "1d", "1/3", "2/3", 0.5], ["C", "2i", "2/3", "1/3", 0.2503]], "relaxed_in": "r²SCAN", "starting_structure": "a calculated one, made by putting other elements into a structure from the Materials Project or the Crystallography Open Database and relaxing it with the learned potential PET-OMat"}, "values": {"plasma_frequency_eV": 2.87, "rms_fermi_velocity_1e5_m_per_s": 2.71, "resistivity_times_mean_free_path_1e-16_ohm_m2": 16.9, "lowest_plasma_frequency_eV": 1.07, "highest_plasma_frequency_eV": 3.44, "resistivity_times_mean_free_path_along_best_axis_1e-16_ohm_m2": 12.0, "resistivity_times_mean_free_path_along_worst_axis_1e-16_ohm_m2": 93.5}, "ground_state": {"method": "r²SCAN", "program": "dft", "energy_above_hull_meV_per_atom": 38, "magnetic_order": "antiferromagnetic"}, "notes_on_the_results": {"notes": ["The plasma frequency is 3.44 eV in the ab plane and 1.07 along c, with a root mean square of 2.87. On their own k-mesh, these sums have 0.49 states per eV and atom at the Fermi level.", "The resistivity times λ is 12.0 × 10⁻¹⁶ Ω m² in the ab plane and 93.5 along c, with a harmonic mean of 16.9.", "The remaining notes are on the crystal's structure and ground state.", "In its magnetic order, a distortion strains the crystal by up to 0.4% and shifts atoms by up to 0.04 Å, which is averaged out in the structure that is given."]}, "run_times": {"this_property": ["r²SCAN single point with band energies, 3 runs (16 atoms, 480 k-points, spin-polarised): from 24 s (bands at 98 k-points) to 64 s (bands at 320 k-points) on 16 vCPUs (AMD EPYC), summing to 2.4 min.", "BoltzTraP2, band interpolation and Boltzmann transport, 2 runs (16 atoms, 18 bands): 5 s (98 irreducible k-points) and 6 s (226 irreducible k-points) on 4 vCPUs (AMD EPYC).", "Together these used 38 vCPU-minutes."]}}